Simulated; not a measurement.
{"formula": "BiSe2", "space_group": "C2/m", "property": "surface energy and band edges", "of": {"face": "(2 0 -3)", "termination": "Se, with Se at 0.29 Å and Se at 0.83 Å beneath it as cut"}, "method": {"name": "r²SCAN+rVV10 on a slab, with HSE06 for the band edges that are marked so", "program": "dft", "known_error": "In our tests on ten faces, ionisation energies were on average 0.4 eV off in HSE06 and 0.8 in r²SCAN, and up to 1.1 and 1.7 too low (MgO), and seven faces' affinities 0.3 and 0.4 eV off on average, and up to 0.9 and 1.2; the surface energy is untested."}, "notes": ["The band edges given are the crystal's own.", "Broken Se–Se bonds may be left dangling, and a face that rebonds can have a far lower energy and other band edges.", "The surface stress is rough: in our test on one face of a metal, it went from 0.8 to 1.9 N/m with the mesh and the thickness.", "Layers, chains or molecules can stay where the learned potential left them, with forces under the limit, so the outer atoms' moves are unsure.", "The cut breaks 2.4 Bi–Se (2.73 Å) and 1.2 Se–Se (2.36 Å) bonds per nm², besides 7.1 Bi–Se (3.57 to 3.60 Å) contacts, for the two new faces together.", "The slab is bare and stoichiometric. A learned potential (PET-OMat) chose its cut and starting positions, from which r²SCAN+rVV10 relaxed it, with its middle held. A reconstruction may have been missed.", "The remaining notes are on the crystal's structure and ground state.", "The ground state's two gaps alone don't show whether spin–orbit coupling has inverted the bands.", "Without spin–orbit coupling, the gap in r²SCAN+rVV10 of a compound of Pb, Bi or Po can be far wider than the real one, as it is in PbTe and Bi₂Te₃.", "With spin–orbit coupling a gap in r²SCAN+rVV10 is usually too narrow, unless the bands are inverted, so it needn't be nearer the real one than the gap without."], "caution": "Some of these results are doubtful; see the notes after them.", "values": {"surface_energy_J_per_m2": 0.54, "ionisation_energy_eV": 5.85, "electron_affinity_eV": 4.9, "ionisation_energy_hse06_eV": 6.02, "electron_affinity_hse06_eV": 4.78, "work_function_eV": 5.89, "gap_at_face_eV": 0.0, "tensile_surface_stress_averaged_over_directions_N_per_m": 0.7, "outer_atoms_move_out_from_slab_middle_A": {"Se": -0.19}}, "structure": {"cell": {"a": 16.75, "b": 4.163, "c": 12.068, "beta": 127.48}, "sites": [["Bi", "4i", 0.1102, 0, 0.3941], ["Bi", "4i", 0.1988, 0, 0.0945], ["Se", "4i", 0.1551, 0, 0.8367], ["Se", "4i", 0.2895, 0, 0.6558], ["Se", "4i", 0.4152, 0, 0.4567], ["Se", "4i", 0.4635, 0, 0.0591]], "relaxed_in": "r²SCAN+rVV10", "starting_structure": "a calculated one from the Materials Project", "slab": {"atoms": 60, "thickness_A": 19.9, "surface_cell": {"a": 4.16, "b": 20.3, "gamma": 95.9}}}, "ground_state": {"method": "r²SCAN+rVV10", "program": "dft", "energy_above_hull_meV_per_atom": 15, "magnetic_order": "none"}, "notes_on_the_results": {"notes": ["The face has states of its own at the Fermi level. Moments or a larger reconstruction could open a gap and lower the energy.", "HSE06 was run on a mesh that is coarse for a slab with no gap, so its band edges are less sure.", "The values leave out spin–orbit coupling, which takes the crystal's gap from 0.94 to 0.48 eV, and can move both band edges. If it inverts the bands, the real face may have states that cross the gap."]}, "run_times": {"this_property": ["The learned potential PET-OMat, first guess at the structure, which DFT may not use (12 atoms): 8 s on 4 vCPUs (AMD EPYC).", "The learned potential PET-OMat, screening and relaxations of candidate slabs, 3 runs (at most 128 atoms): from 86 s (1 face) to 5.7 min (16 faces) on 16 vCPUs (Intel Xeon), summing to 8.8 min.", "r²SCAN+rVV10 single point, 10 runs: from 11 s (12 atoms, 99 k-points) to 4.5 min (72 atoms, 9 k-points, cell with vacuum) on 16 vCPUs, summing to 18 min.", "r²SCAN+rVV10 single point, 2 runs: 19 s (12 atoms, 45 k-points) and 1.8 min (24 atoms, 6 k-points, cell with vacuum) on 4 vCPUs (AMD EPYC).", "r²SCAN+rVV10 single point (60 atoms, 39 k-points, cell with vacuum): 4.3 min on 32 vCPUs (AMD EPYC).", "r²SCAN+rVV10 relaxation in a fixed cell, 7 runs (cell with vacuum): from 3.9 min (24 atoms, 8 k-points, 6 steps) to 45 min (60 atoms, 18 k-points, 8 steps) on 16 vCPUs (AMD EPYC), summing to 1.8 h.", "r²SCAN+rVV10 single point with band energies, 2 runs (cell with vacuum): 4.9 min (36 atoms, 15 k-points, bands at 35 k-points) and 10 min (72 atoms, 9 k-points, bands at 14 k-points) on 16 vCPUs (AMD EPYC).", "r²SCAN+rVV10 single point with band energies, 2 runs (12 atoms, bands at 1 k-point): 17 s (24 k-points) and 21 s (54 k-points) on 4 vCPUs (AMD EPYC).", "HSE06 single point with band energies (12 atoms, 54 k-points, bands at 4 k-points): 5.2 min on 16 vCPUs (Intel Xeon).", "HSE06 single point, 2 runs (cell with vacuum): 7.2 min (24 atoms, 6 k-points) and 68 min (36 atoms, 5 k-points) on 16 vCPUs (AMD EPYC).", "HSE06 single point (48 atoms, 4 k-points, cell with vacuum): 92 min on 32 vCPUs (AMD EPYC).", "Together these used 113 vCPU-hours.", "These runs were for 3 cuts of its faces together."]}}